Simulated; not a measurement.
{"formula": "Hf4CoGa", "space_group": "I422", "property": "magnetic ground state among collinear orders", "method": {"name": "r²SCAN", "program": "dft", "known_error": "On metals of V to Ni other than oxides and halides in our tests, it told rightly whether a magnet has a net moment or is an antiferromagnet in 82 of 96, made strong magnets' net moments 14% too large on average, and gave moments to 13 of 22 that have no magnetic order. Its competing phases and elements may have used any of our builds. Put on one zero, their energies agreed within 0.13 meV per atom in nine of ten, but about one magnetic run in fifty ended in another state."}, "notes": ["The moments are spins alone, and a site's is that within a sphere whose radius is about 0.4 of its atom's shortest bond.", "The values with spin–orbit coupling rest on a further run, with no atom moved and the spins started along c. All the others leave it out.", "Moments that are too large can reverse the polarisation's sign, as they do in iron.", "r²SCAN puts the magnetic metals Cr, Fe and Co too low in energy beside many of their compounds, so one that has been made can seem unstable, most of all where that element is among its competing phases.", "In our tests r²SCAN made most magnetic metals' net moments too large, a few by over half. A weak moment can be several times too large, and even a large one may not be real."], "caution": "Some of these results are doubtful; see the notes after them.", "structure": {"cell": {"a": 6.532, "c": 5.254}, "sites": [["Hf", "8j", 0.1605, 0.6605, 0.25], ["Co", "2a", 0, 0, 0], ["Ga", "2b", 0, 0, 0.5]], "relaxed_in": "r²SCAN", "starting_structure": "a calculated one from the Open Quantum Materials Database"}, "values": {"magnetic_order": "ferromagnetic", "kind_of_order_is_decided_in_this_method": true, "net_moment_μB_per_formula_unit": 0.52, "magnetisation_T": 0.054, "site_moments_μB": {"Hf": -0.06, "Co": 1.03}, "spin_polarisation_at_fermi_level_percent": -10, "with_spin_orbit": {"sizes_of_spin_moments_μB": {"Co": 1.05}, "net_spin_moment_μB_per_formula_unit": 0.61}, "without_it_on_the_same_k_points": {"sizes_of_spin_moments_μB": {"Co": 1.06}, "net_spin_moment_μB_per_formula_unit": 0.6}, "list_of_orders": [{"order": "parallel spins", "energy_meV_per_magnetic_atom": 0}, {"order": "spins opposed in none of the Co–Co pairs at 5.25 Å, half at 5.31 Å and all at 6.53 Å", "energy_meV_per_magnetic_atom": 5.2}, {"order": "spins opposed in none of the Co–Co pairs at 5.25 Å, all at 5.31 Å and none at 6.53 Å", "energy_meV_per_magnetic_atom": 8.7}, {"order": "spins opposed in half of the Co–Co pairs at 5.25 Å, 1/4 at 5.31 Å and 1/4 at 6.53 Å", "energy_meV_per_magnetic_atom": 11.6}, {"order": "spins opposed in all of the Co–Co pairs at 5.25 Å, half at 5.31 Å and all at 6.53 Å", "energy_meV_per_magnetic_atom": 44}]}, "ground_state": {"method": "r²SCAN", "program": "dft", "energy_above_hull_meV_per_atom": 92}, "notes_on_the_results": {"notes": ["By their coarse meshes of k-points, the list's energies can be several meV off.", "The polarisation is averaged over about 0.1 eV, and is negative since it favours the minority spin.", "Another structure of this formula, one from Alexandria in space group P4/mcc, lies 42 meV per atom below the crystal.", "This is the lowest state found from eight collinear starts. The list's distances and energies, per Co, are from rougher runs with fewer k-points, on the structure relaxed from parallel spins. With the two compared states relaxed and with the full k-points, the best other state lies 4.3 meV per Co higher. The list leaves out further states, from +46 up."]}}